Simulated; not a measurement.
{"film": "amorphous Ga₂O₃", "defect": "one H in an oxygen vacancy", "method": "Plane-wave PAW DFT in VASP 6.6.1, with the potentials In_d, Ga_d_GW, Zn, O and H, at 450 eV, in a periodic amorphous cell of about 72 metal atoms, made self-consistent at the one k-point (¼, ¼, ¼). Each run begins with a rough one in PBEsol, which in a charged cell gives a BRMIX warning, as it starts from neutral atoms. Every run is a single point at a structure that r²SCAN relaxed in our DFT code, in a cell that a learned potential had quenched. A defect's structure is a minimum from a search about one site. It needn't be the lowest there, nor its charge the stable one. The cell has one defect for about 100 O, and a uniform background cancels any charge. Its O are matched to the perfect film's by the least movement, which also names any vacant site, and a distance from the defect is from the nearest of that site and its H. r²SCAN and LAK are meta-GGAs, and HSE06 is a screened hybrid. A shift is a core electron's binding energy, as XPS sees it, less its element's mean in the perfect cell. An initial-state shift has no hole, and is that of the depth of r²SCAN's 1s level, for the metals too. A shift with the hole comes from the cost in total energy of taking an electron from one atom's O 1s, In 3d, Ga 2p or Zn 2p shell and out of the cell, while the valence electrons relax, without spin, and the atoms and the other core electrons are held. That cost less the 1s level's depth is set against its mean over eight O, or two atoms of that metal, drawn at random from the perfect cell, and the difference is added to the initial-state shift. A defect's cell is aligned with the perfect one on the levels of the half of the atoms that lie furthest from the defect. The atoms described are any hydroxyl's O, the nearest metal to any H on metal and, where electrons are trapped, the nearby metal or pair of metals whose spheres gain most s electrons in r²SCAN. Beside an H, those must also match the metals that hold the electrons in our DFT code. If that leaves no O or no metal, the most changed one is added, which is that within 4 Å whose 1s level the defect moves most, up or down. In, Ga and Zn count as bonded to O within 2.65, 2.35 and 2.5 Å, and to H within 2.45, 2.2 and 2.25, and H to O within 1.3.", "film's_making": "The film is modelled by 8 cubic, periodic and stoichiometric cells of 180 atoms, with no surface and no hydrogen of their own. A learned potential cooled each from a melt, at 10 K/ps from 1,900 to 700 K, at no pressure. r²SCAN relaxed the cells to zero pressure, though a cube keeps a shear stress of about 1 GPa, and aged them: it put a vacancy (neutral, and +2) or a proton at each O, or a hydride beside each metal atom, relaxed, undid that and relaxed again, and kept any form that was over 0.04 eV lower with no O–O or metal–metal bond. A wider search can still find lower ones. A sputtered or ALD film isn't made so, and its structure may differ.", "known_errors": "An initial-state shift can have the wrong sign beside a defect: in our first 450 or so defects, r²SCAN's hole added 0.4 to 1.0 eV at a hydroxyl, and took 0.3 to 1.0 eV from a metal with trapped electrons, 0.2 ± 0.1 from a hydride's metal and 0.1 ± 0.2 from an O beside a vacancy. Beside a charged defect that was alone, with no free carriers, the shifts would be roughly 0.2 eV higher for each positive charge and lower for each negative one, which can be 100% of them, and that isn't added. The few drawn atoms leave the zero of the shifts with a hole unsure by about 0.04 eV, or 8% of a shift of 0.5 eV. In five defects' cells, a cutoff of 600 eV or four k-points moved r²SCAN's shifts by at most 0.01 eV, or 2% of their mean size. Between gases, such shifts were within about 5% of those of PySCF with all electrons, though each metal had only two or three gases. No larger cell was tried, and no second code has repeated a film.", "lab_check": "Against hydroxyls' measured O 1s shifts in eight crystalline hydroxides and oxyhydroxides, r²SCAN's were 14% (0.16 eV) off on average, mostly too small, which passes our bar of 25%. LAK's and HSE06's were 12% off. In amorphous InGaZnO₄, ZnGa₂O₄ and ZnAl₂O₄, seven separations of O 1s from a metal's line, less the same in that metal's own oxide, were 92% (0.23 eV) off in r²SCAN, which misses that bar, though the sources themselves scatter by 0.1 to 0.3 eV. The shifts of metal–metal bonds in GaSe and InSe had the right sign and were 33% too small, but are too few for a test. No shift at a vacancy or a hydride was checked.", "series": "XPS shifts: single H atoms in oxygen vacancies in amorphous Ga₂O₃", "cell": {"name": "cell 4, site 93", "atoms_with_no_defect": "Ga72 O108", "side_Å": 12.82, "film's_density_g/cm³": 5.26}, "charge": "−1", "hydrogen_is": "H on metal", "metals_about_the_vacant_site_in_the_perfect_film": "Ga4", "atoms_within_4_Å_of_the_defect_or_described_below,_by_their_numbers_in_this_cell,_xyz_in_Å": "the vacant site: -0.44 -0.15 -0.20; H 179: 0.00 0.00 0.00; Ga 41: 1.02 1.24 0.39; Ga 31: 0.35 -1.68 0.70; Ga 45: -2.37 0.80 -0.64; Ga 38: -0.24 -1.07 -2.26; O 113: 1.02 -1.77 -1.08; O 131: -1.85 -0.15 -2.17; O 88: -1.17 -1.27 1.84; O 94: -1.87 1.45 1.01; O 110: 0.82 0.92 2.27; O 176: 0.68 0.69 -2.60; O 79: 0.16 2.83 -0.06; O 139: -3.49 -0.44 0.12; O 125: 1.86 -1.77 1.77; Ga 10: -2.84 -0.30 1.89; O 134: -1.37 -2.81 -2.03; O 135: -0.39 -3.39 0.75; Ga 49: 1.67 -0.50 3.09; Ga 42: 3.41 1.15 0.05; Ga 7: 2.46 0.27 -2.88; O 157: -3.07 2.30 -1.47; Ga 14: -1.49 3.27 1.33; Ga 9: -1.92 -3.09 1.94; Ga 16: -0.56 -4.01 -0.93", "about_this_form": ["A wider search in r²SCAN has since found a lower form at this site and charge.", "Its H is bonded as at charge +1, and metals nearby trap the two further electrons. Except in Ga-rich films with no In, such forms nearly always lie over their site's form at +1 in HSE06, even with the Fermi level at the conduction edge."], "atoms": [{"line": "O 1s of atom 131", "is": "the most changed O within 4 Å", "neighbours_(and_how_many_O_each_metal_has)": "Ga at 1.85 Å (5 O), Ga at 1.88 Å (4 O), Ga at 1.90 Å (4 O)", "from_the_defect_Å": 2.42, "in_the_perfect_film": "Ga at 1.84 Å (4 O), Ga at 1.89 Å (6 O), Ga at 1.90 Å (5 O)", "moved_from_there_Å": 0.16, "initial-state_shift_in_r²SCAN_eV": 0.47, "of_which_the_change_from_the_perfect_film_eV": 0.67, "shift_with_the_hole_eV": {"r²SCAN": 0.5, "LAK": 0.54, "HSE06": 0.53}}, {"line": "Ga 2p of atom 41", "is": "a metal with a share of the trapped electrons", "neighbours": "O at 1.87 and 1.91 Å; H at 1.66 Å; nearest metal Ga at 2.41 Å", "from_the_defect_Å": 1.66, "in_the_perfect_film": "O at 1.77, 1.85, 1.86 and 1.87 Å; nearest metal Ga at 2.90 Å", "moved_from_there_Å": 0.68, "s_electrons_gained_in_r²SCAN": 0.13, "initial-state_shift_in_r²SCAN_eV": 0.07, "of_which_the_change_from_the_perfect_film_eV": 0.15, "shift_with_the_hole_eV": {"r²SCAN": -0.42, "LAK": -0.49, "HSE06": -0.45}}, {"line": "Ga 2p of atom 42", "is": "a metal with a share of the trapped electrons", "neighbours": "O at 1.86, 1.89 and 1.94 Å; nearest metal Ga at 2.41 Å", "from_the_defect_Å": 3.6, "in_the_perfect_film": "O at 1.82, 1.83, 1.87 and 1.92 Å; nearest metal Ga at 2.81 Å", "moved_from_there_Å": 1.13, "s_electrons_gained_in_r²SCAN": 0.1, "initial-state_shift_in_r²SCAN_eV": -0.08, "of_which_the_change_from_the_perfect_film_eV": -0.29, "shift_with_the_hole_eV": {"r²SCAN": -0.4, "LAK": -0.48, "HSE06": -0.43}}], "other_atoms_within_4_Å": {"columns": "the atom (and its neighbours), its distance from the defect in Å, its initial-state shift in r²SCAN, and the change in that from the perfect film, in eV", "rows": ["Ga 31 (4 O and 1 H, was 5 O) 1.86 0.07 0.14", "Ga 45 (4 O, was 5 O) 2.19 0.11 0.03", "Ga 38 (5 O, was 6 O) 2.26 -0.03 0.48", "O 113 (Ga3) 2.31 -0.11 0.64", "O 88 (Ga3) 2.44 -0.33 -0.05", "O 94 (Ga3) 2.46 -0.31 -0.63", "O 110 (Ga3) 2.58 0.09 -0.33", "O 176 (Ga3) 2.78 0.14 0.21", "O 79 (Ga3, was Ga2) 2.83 0.07 0.54", "O 139 (Ga3) 3.07 -0.41 -0.47", "O 125 (Ga3) 3.12 0.20 -0.05", "Ga 10 (5 O, was 4 O) 3.18 -0.14 -0.21", "O 134 (Ga3) 3.36 -0.07 0.22", "O 135 (Ga3) 3.38 -0.18 -0.09", "Ga 49 (4 O) 3.55 0.14 -0.12", "Ga 7 (4 O) 3.80 0.19 0.08", "O 157 (Ga3) 3.81 0.53 0.26", "Ga 14 (5 O, was 4 O) 3.83 0.15 -0.06", "Ga 9 (5 O) 3.93 -0.28 -0.06", "Ga 16 (4 O) 3.93 -0.29 0.15"]}, "initial-state_shifts_in_r²SCAN_of_the_cell's_107_O": {"mean_change_from_the_perfect_film_of_the_12_within_4_Å_eV": 0.08, "greatest_eV": {"here": 0.92, "at_the_same_sites_in_the_perfect_film": 0.87}, "number_over_+0.8_eV": {"here": 1, "at_the_same_sites_in_the_perfect_film": 2}}, "rough_addition_to_the_shifts_beside_the_defect_if_it_were_alone,_with_no_background_or_free_carriers,_as_a_point_charge_in_the_film's_calculated_static_permittivity_eV": -0.24, "mean_seconds_for_one_hole_on_16_vCPUs,_with_the_last_two_starting_from_r²SCAN's_orbitals": {"the start in PBEsol": 292, "r²SCAN": 388, "LAK": 428, "HSE06": 2455}, "run_times": ["r²SCAN ground state, with core levels and field gradients, in VASP, 2 runs (180 atoms): 483 to 618 s each on 16 vCPUs (Intel Xeon).", "single points with a core hole in r²SCAN, then LAK, then HSE06, in VASP, 3 runs (180 atoms): 2,049 to 4,907 s each on 16 vCPUs (AMD EPYC, Intel Xeon).", "LAK ground state, with core levels and field gradients, in VASP (180 atoms): 576 s on 16 vCPUs (Intel Xeon).", "HSE06 ground state, with core levels and field gradients, in VASP (180 atoms): 2,120 s on 16 vCPUs (Intel Xeon)."]}